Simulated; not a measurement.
{"formula": "Y3BiO7", "space_group": "P-1", "property": "point defect", "of": {"defect": "Zr on Y's site", "site": ["Y", "2i", 0.462, 0.9944, 0.2516]}, "method": {"name": "r²SCAN supercell at one k-point, searched from several starting structures in PBEsol, corrected for its size, and set against HSE06's band edges", "program": "VASP 6.6.1, with our DFT code for the band edges and the permittivity, and pydefect 0.10.1 for the correction"}, "notes": ["Where Zr has a partly filled d or f shell, its levels are less sure, since r²SCAN misplaces such a shell.", "Each charge's spin was chosen at a k-point that splits degenerate levels, and in PBEsol unless another came close there, so a higher one may be the true one. Only the nearest neighbours are listed, so longer bonds may be left out. In such a compound of Bi, HSE06's gap may be too wide as well as too narrow, and the levels' depths err with it. The edges' error also passes into the formation energies of charged states, and of those with a shallow or localised carrier.", "The remaining notes are on the crystal's structure and ground state.", "The gap in r²SCAN is typically 20 to 30% too narrow, by our tests."], "caution": "Some of these results are doubtful; see the notes after them.", "values": {"host_band_gap_eV": 3.05, "stable_charges": null, "transition_levels": [{"charges": "+1/0", "above_valence_band_eV": null, "below_conduction_band_eV": null}], "formation_energy_with_fermi_level_at_valence_band_top_eV": {"+1": -1.56, "0": null}, "formation_energy_with_fermi_level_in_mid_gap_eV": -0.04, "growth_for_these_energies": {"chemical_potentials_from_elements_at_0_K_eV": {"Zr": -10.21, "Y": -8.75}, "in_equilibrium_with": ["solid Y₂O₃ from the Materials Project", "solid Y₃Bi₅O₁₂ (structure by analogy)", "solid Y₄Zr₃O₁₂ from the Materials Project"]}}, "structure": {"cell": {"a": 6.497, "b": 6.488, "c": 7.643, "alpha": 73.1, "beta": 89.69, "gamma": 81.3}, "sites": [["Y", "2i", 0.2651, 0.4768, 0.3869], ["Y", "2i", 0.271, 0.4629, 0.8827], ["Y", "2i", 0.462, 0.9944, 0.2516], ["Bi", "1a", 0, 0, 0], ["Bi", "1b", 0, 0, 0.5], ["O", "2i", 0.0672, 0.6517, 0.6206], ["O", "2i", 0.0741, 0.6708, 0.0366], ["O", "2i", 0.1209, 0.9013, 0.2754], ["O", "2i", 0.2964, 0.0712, 0.5145], ["O", "2i", 0.2996, 0.0759, 0.9517], ["O", "2i", 0.4436, 0.3515, 0.1671], ["O", "2i", 0.4545, 0.3624, 0.6555]], "relaxed_in": "r²SCAN", "starting_structure": "a guess, made by putting other elements into another crystal's structure, and relaxing or resizing it with learned potentials"}, "ground_state": {"method": "r²SCAN", "program": "our DFT code", "energy_above_hull_meV_per_atom": 0, "magnetic_order": "none"}, "notes_on_the_results": {"notes": ["Charges from +1 to −1 were calculated, in a supercell of 66 atoms whose images lie 9.9 Å apart. There, at one mean-value k-point, away from Γ, VASP relaxed 13 defect structures with PBEsol, and then, with r²SCAN, the best at each charge that the defect held. A relaxation stops, often at its first step in the second functional, once it is predicted to gain under 4 meV more in the first or 8 meV in the second, and that gain is counted. One that runs out of steps may have up to 50 meV left. The size correction (after Kumagai and Oba) uses a static permittivity of 15 to 21 by axis. Of three sites it is on the one that is lowest at a charge of +1, by 0.22 and 0.67 eV in PBEsol. Its other charges were started only there, and on another site its levels may differ.", "Aligned by the mean electrostatic potential, HSE06's valence-band top lies 0.74 eV below r²SCAN's, and its conduction-band bottom 0.25 eV above r²SCAN's, whose gap is 2.05 eV with the supercell's settings. These values leave out spin–orbit coupling, which widens the ground state's gap by 0.04 eV. Unless it is said below, a deep level stays put while those edges move, so its depth changes by that edge's shift.", "The level (+1/0) isn't settled: at a charge of 0, the search for a trapped electron found only one that has at most a quarter of its orbital on any one atom, and whose depth this method can't give. Such a carrier can still be a small polaron that one atom shares with its neighbours. By r²SCAN or r²SCAN+rVV10, with the self-interaction taken out, most that we examined had over two thirds of their orbital on seven atoms.", "At a charge of +1, it has 7 O at 2.06 to 2.30 Å, where Y had 7 O at 2.20 to 2.42 Å. At a charge of −1, it has 7 O at 2.09 to 2.32 Å, where Y had 7 O at 2.20 to 2.42 Å.", "By these energies the crystal can't form from O₂ at 1000 K and 1 bar (−1.10 eV for O), so the growth that needs the least of that gas is taken, whether or not it is the best.", "These further numbers aren't settled. A state at a charge of 0 isn't counted, since a carrier might trap itself more deeply. If it is counted, then by r²SCAN's own states, at +1, 0 and −1, the metastable (+1/0) lies 0.71 eV below the conduction-band bottom. At a charge of 0 the search for a trapped electron found one that is bound by 0.95 eV, but only 22% of it lies on its leading atom. The distortion that traps the electron costs 0.93 eV, so that its light would peak at 1.17 eV.", "At a charge of −1, but for the move of the conduction-band bottom to HSE06's, electrons are bound hardly more deeply than in the perfect crystal, if at all, and may lie on the host. So that charge isn't counted. Whether a charge more negative than 0 is stable isn't known, since that turns on an energy that this method can't give.", "These numbers aren't settled, and are only for information. The charges that came out stable are +1 and −1. With the Fermi level at the valence-band top, the formation energy came out at 1.45 eV or less at a charge of 0 and 2.76 eV at −1. A bound isn't a run's energy, but that of the next charge with a weakly bound carrier added. Counted from the valence-band top, the runs put the level (+1/−1) at 2.16 eV.", "With the Fermi level less than 1.56 eV above the valence-band top its energy is below zero, so it would form until it had pushed the Fermi level back.", "The remaining notes are on the crystal's structure and ground state.", "Learned potentials relaxed some other structures of this formula and put them higher, and DFT didn't calculate them, so one may still be lower."], "on_the_method": {"known_error": "Twenty donors' levels were 0.15 eV from measured ones on average, but the seven deeper than 0.1 eV were 0.4 off and the worst 1.4; formation energies were 0.5 eV off for Schottky and Frenkel pairs, nearly all in halides, and a like calculation of neutral oxygen vacancies was 0.8 eV off."}}, "run_times": {"this_property": ["Our DFT code, r²SCAN single point (22 atoms, 36 k-points): 11 s on 4 vCPUs (AMD EPYC).", "Our DFT code, HSE06 single point with band energies (22 atoms, 36 k-points, bands at 1 k-point): 3.3 min on 16 vCPUs (AMD EPYC).", "Our DFT code, r²SCAN single point with band energies (22 atoms, 75 k-points, bands at 4 k-points): 8 s on 16 vCPUs (AMD EPYC).", "Our DFT code, r²SCAN DFPT Γ-point phonons, permittivity and Born charges with their ground state (22 atoms, 60 k-points, further k-points of its own for the field's response): 93 s on 16 vCPUs (AMD EPYC).", "pydefect, finite-size charge corrections, 17 runs: 2 to 4 s each on 4 vCPUs, summing to 42 s.", "Its runs, timed or not, include those on the perfect crystal, and any on an element, but not those behind its hull of competing phases."]}}